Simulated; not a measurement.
{"formula": "Ca2PF", "space_group": "Pmmn", "property": "electric field gradients and quadrupole couplings", "method": {"name": "r²SCAN", "program": "dft", "known_error": "In our tests on 74 crystals, 83 quadrupole couplings of various elements lay typically 10% from the measured ones, and within 25% four times in five, though small ones can be far off."}, "notes": ["The gradients are for atoms at rest. Vzz is the tensor's principal value of largest size. A coupling is the size of eQVzz/h, for the isotope's tabulated quadrupole moment Q (Stone, IAEA, INDC(NDS)-0833, 2021). A site's number counts its element's sites in the structure's order.", "The remaining notes are on the crystal's structure and ground state.", "The gap in r²SCAN is typically 20 to 30% too narrow, by our tests."], "caution": "Some of these results are doubtful; see the notes after them.", "values": {"sites": {"Ca1": {"Vzz_1e21_V_per_m2": 2.88, "asymmetry": 0.3, "Vzz_axis": "along c (towards a neighbouring P)", "isotope": "43Ca", "quadrupole_coupling_size_MHz": 2.84, "highest_NQR_line_MHz": 0.604}, "Ca2": {"Vzz_1e21_V_per_m2": 1.29, "asymmetry": 0.16, "Vzz_axis": "along b", "isotope": "43Ca", "quadrupole_coupling_size_MHz": 1.28, "highest_NQR_line_MHz": 0.273}, "P": {"Vzz_1e21_V_per_m2": -1.94, "asymmetry": 0.08}, "F": {"Vzz_1e21_V_per_m2": 0.45, "asymmetry": 0.81}}}, "structure": {"origin_choice": 2, "cell": {"a": 3.884, "b": 4.278, "c": 10.206}, "sites": [["Ca", "2a", 0.25, 0.25, 0.1112], ["Ca", "2b", 0.25, 0.75, 0.3855], ["P", "2a", 0.25, 0.25, 0.8228], ["F", "2a", 0.25, 0.25, 0.4709]], "relaxed_in": "r²SCAN", "starting_structure": "a calculated one from the Alexandria database"}, "ground_state": {"method": "r²SCAN", "program": "dft", "energy_above_hull_meV_per_atom": 23, "magnetic_order": "none"}, "notes_on_the_results": {"notes": ["Where the asymmetry is near 1, Vzz's sign and axis say little."]}, "run_times": {"this_property": ["r²SCAN single point with electric field gradients (8 atoms, 240 k-points): 6 s on 4 vCPUs (AMD EPYC)."]}}